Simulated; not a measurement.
{"series": "Loss of NMe2 from Al(NMe2)ₙ(OH)₃₋ₙ as a radical, in the gas", "what_changes": "the number of NMe2 ligands, n", "about": "These values are gathered from the members' own records, and the series may have further members that aren't given here. A pair of members is compared in the methods that have both. The methods disagree on it if two put it in opposite orders, each by more than any stated margin, and it's otherwise too close to tell if one is within that margin. Signs are counted likewise. A percentage is null where the mean size is within the margin. Agreement between methods doesn't show that they're right.", "quantities": [{"quantity": "the reaction's enthalpy at 298 K, in kJ/mol", "methods_and_checks": ["Single points, in Gaussian bases, on PBE0-D3(BJ) structures, with shared vibrational and spin–orbit terms. CCSD(T) is in a triple-zeta basis, with MP2's correction to quadruple zeta. A member may never have been made. The check that follows covers only the members that are marked as within it. On 36 measured main-group bond enthalpies (nearly all to H, halogens or alkyls, and none of them to Ga or In), ωB97M-V is off by a mean of 10 kJ/mol (3.1%), and passes the marks that were set beforehand."], "members": [{"member": "Al(NMe2)(OH)2", "ωB97M-V": 391.4, "PBE0-D3(BJ)": 363.1, "r²SCAN-D4": 353.2, "ωB97M(2)": 387.9, "CCSD(T)": 390.7}, {"member": "Al(NMe2)2(OH)", "ωB97M-V": 386.5, "PBE0-D3(BJ)": 355.5, "r²SCAN-D4": 345.2, "ωB97M(2)": 380.5, "CCSD(T)": 381.9}, {"member": "Al(NMe2)3", "ωB97M-V": 397.7, "PBE0-D3(BJ)": 364.9, "r²SCAN-D4": 353.9, "ωB97M(2)": 390.4, "CCSD(T)": 390.0}], "agreement": {"margin": 4.0, "all methods": {"on_each_member's_sign": {"agree": 3, "disagree": 0}, "on_each_pair's_order": {"agree": 2, "disagree": 0, "too_close_to_tell": 1}}, "PBE0-D3(BJ) against ωB97M-V": {"on_each_member's_sign": {"agree": 3, "disagree": 0}, "on_each_pair's_order": {"agree": 2, "disagree": 0, "too_close_to_tell": 1}, "mean_difference": -30.7, "mean_absolute_difference_as_percent_of_the_mean_size": 7.8, "mean_absolute_difference_in_changes_between_members_as_percent_of_their_mean_size": 40.2}, "r²SCAN-D4 against ωB97M-V": {"on_each_member's_sign": {"agree": 3, "disagree": 0}, "on_each_pair's_order": {"agree": 2, "disagree": 0, "too_close_to_tell": 1}, "mean_difference": -41.1, "mean_absolute_difference_as_percent_of_the_mean_size": 10.5, "mean_absolute_difference_in_changes_between_members_as_percent_of_their_mean_size": 50.0}, "ωB97M(2) against ωB97M-V": {"on_each_member's_sign": {"agree": 3, "disagree": 0}, "on_each_pair's_order": {"agree": 2, "disagree": 0, "too_close_to_tell": 1}, "mean_difference": -5.6, "mean_absolute_difference_as_percent_of_the_mean_size": 1.4, "mean_absolute_difference_in_changes_between_members_as_percent_of_their_mean_size": 33.9}, "CCSD(T) against ωB97M-V": {"on_each_member's_sign": {"agree": 3, "disagree": 0}, "on_each_pair's_order": {"agree": 2, "disagree": 0, "too_close_to_tell": 1}, "mean_difference": -4.33, "mean_absolute_difference_as_percent_of_the_mean_size": 1.1, "mean_absolute_difference_in_changes_between_members_as_percent_of_their_mean_size": 62.5}}}, {"quantity": "the length of the bond that breaks, in Å", "methods_and_checks": ["Relaxed in PBE0-D3(BJ), in the DFT code. On 33 measured gas-phase bond lengths, PBE0-D3(BJ) is off by a mean of 0.009 Å (0.5%), and passes the marks that were set beforehand."], "members": [{"member": "Al(NMe2)(OH)2", "PBE0-D3(BJ)": 1.763}, {"member": "Al(NMe2)2(OH)", "PBE0-D3(BJ)": 1.774}, {"member": "Al(NMe2)3", "PBE0-D3(BJ)": 1.777}]}]}